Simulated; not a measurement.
{"formula": "Nb2NiOsSn2", "space_group": "I-42d", "property": "Mössbauer parameters", "of": {"nucleus": "189Os"}, "method": {"name": "r²SCAN", "program": "dft", "known_error": "These runs use's own PAW data, which differ from the ground state's."}, "notes": ["The parameters are for atoms at rest. Velocities are for the γ ray of 36.2 keV. The coupling is eQVzz, for the ground level's tabulated quadrupole moment Q of +860 mb (Stone, IAEA, INDC(NDS)-0833, 2021).", "The isomer shift is against a source of ¹⁸⁹Ir, from the density at the nucleus by a straight line that is fitted to the measured shifts of 5 sites. So few sites, none of them in an alloy, make the known error itself unsure, and three of them are complex ions, which we calculated in salts of our own choice. We haven't compared this nucleus's calculated couplings with measured ones.", "Spin–orbit coupling is left out, which can move the gradients at and beside Os and Sn. In our tests it moved some heavy elements' by next to nothing, and Bi's in Bi₂Se₃ by over half.", "The remaining notes are on the crystal's structure and ground state.", "In an intermetallic compound, boride, carbide or silicide of a transition metal, the gap in r²SCAN can be too wide as well as too narrow."], "values": {"sites": {"Os": {"isomer_shift_mm_per_s": -0.97, "quadrupole_coupling_mm_per_s": 2.26, "Vzz_1e21_V_per_m2": 3.18, "asymmetry": 0, "Vzz_axis": "along c"}}}, "structure": {"cell": {"a": 6.11, "c": 12.181}, "sites": [["Nb", "8d", 0.2537, 0.25, 0.125], ["Ni", "4a", 0, 0, 0], ["Os", "4b", 0, 0, 0.5], ["Sn", "8d", 0.7656, 0.25, 0.125]], "relaxed_in": "r²SCAN", "starting_structure": "a calculated one from the Open Quantum Materials Database"}, "ground_state": {"method": "r²SCAN", "program": "dft", "energy_above_hull_meV_per_atom": 0, "magnetic_order": "none"}, "notes_on_the_results": {"notes": ["By Löwdin's projections in the DFT code, Os's d orbitals hold 7.12 electrons, and dxy + dx²−y² − (dxz + dyz)/2 − dz² is +0.03, with z along the axis of Vzz. These counts move charge from anions to cations, so they compare only between sites with like neighbours, and to about 0.03 electron. A positive imbalance makes Vzz more positive, but uneven p orbitals, which aren't counted, often outweigh it."]}, "run_times": {"this_property": ["r²SCAN single point with electric field gradients (12 atoms, 200 k-points): 59 s on 4 vCPUs (Intel Xeon).", "r²SCAN single point (12 atoms, 200 k-points): 34 s on 4 vCPUs (Intel Xeon).", "Together these used 6.2 vCPU-minutes."]}}